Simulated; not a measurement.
{"material": "amorphous SiO₂/largely crystalline HfO₂ with an oxide layer of 50% Ba and 50% Ta", "family": "dipole layers between amorphous silica and largely crystalline hafnia", "design": {"dopant": "Ta", "codopant": "Ba", "share": 50}, "added_cations_1e14_per_cm2": {"Ba": 3.63, "Ta": 3.63}, "method": "Learned potentials made this structure. NEP89 quenched the two films, and PET-MAD relaxed them, and then, with every mass set to 25 u, melted the middle of the stack at 5000 K, held it at 3200 K for 4.5 ps, cooled it to 1400 K in 9 ps and then to 100 K, and relaxed it. r²SCAN at 500 eV (PAW, Γ point, dipole correction) then relaxed it for up to 12 steps, towards 0.12 eV/Å. Atoms tagged 0 stayed where the potentials put them, and those tagged 2 moved as one body. The undoped stacks' and crystalline oxides' values were calculated beforehand in the DFT code, with the same PAW files. A threshold shift is the vacuum step of a blank, which is the same stack with a layer of HfO₂, less this stack's.", "check_against_measurements": "This method missed its check: for six elements, differences between mean shifts were 0.32 V off, where 0.25 was allowed and predicting no change gives 0.44. That supports a large change's direction, and not its size. The other quantities are unchecked. No measured shift was compared for Ba.", "limits": "There is no silicon channel, gate metal or fixed charge, and the layer was put at the interface by hand. The potentials have no explicit long-range electrostatics. PET-MAD's energies favour large dipoles more than r²SCAN's do, so it probably exaggerates differences between layers. The slab's free faces can set its gap. The melt's height is fixed by an assumed volume for each oxide, which the added thickness mostly repeats.", "note": "This is one small glass. Its step scatters from glass to glass by 0.6 to 1.2 V, depending on the layer, so only the mean of many is a prediction. A state's shares are as the DFT code divides it among the atoms, and another division would give other shares.", "zero_of_the_shifts": "The blank only adds HfO₂ to HfO₂, which should shift nothing, yet its vacuum step lies 0.26 ± 0.05 V from that of the stack with no layer, for an unknown cause. So the zero of these shifts is unsure by about that much, and those from the blank were mostly more negative than the measured ones.", "threshold_shift_of_all_cells_V": {"mean": -0.731, "standard_error": 0.082, "cells": 128, "mean_from_the_stack_with_no_layer": -0.466}, "r2SCAN": {"vacuum_step_hafnia_less_silica_eV": 0.15, "slab_gap_eV": 3.731, "highest_filled_state_shares": {"Si": 0.0, "O": 0.93, "Hf": 0.06, "Ta": 0.01, "Ba": 0.0}, "lowest_empty_state_shares": {"Si": 0.16, "O": 0.59, "Hf": 0.11, "Ta": 0.11, "Ba": 0.03}, "threshold_shift_V": -1.398, "largest_force_left_eV_per_angstrom": 0.109, "dopants": {"Ba": {"effective_coordination_number": 5.49, "oxygen_bond_angstrom": 2.738, "share_of_its_oxygens_on_Si": 0.37, "share_of_its_oxygens_on_Hf": 0.53}, "Ta": {"effective_coordination_number": 5.26, "oxygen_bond_angstrom": 1.962, "share_of_its_oxygens_on_Si": 0.11, "share_of_its_oxygens_on_Hf": 0.74}}, "Si_O_Si_bridges": 46, "oxygens_on_one_Si": 4, "O_O_bonds": 0}, "structure_from_the_learned_potentials": {"cell_angstrom": [10.5, 10.5, 30.0], "elements": "Si O O O O O O Si O Si O O Si O Si Si O O O O O O O Si O Si Si Si O Si O O Si O Si O O O Si Si O O O O O O Si Si O O O O O O Si Si O O O O O Si Si O O O O Si O Si O Si Hf O O Hf O O Hf Hf Hf O O Hf O O Hf O O O O O O Hf Hf O O Hf O O O O O O O O Hf O O Hf O O Hf Hf O O Hf O O O O O O Hf O Hf O O O Hf O O O Hf Hf Hf Hf O O O O O Hf Hf O O O Ta O O O Ba O Ba O Ta O O O O Ba Ta O Ta Ba O", "tags": "1110101010101110100110010101011000111110100101100001110011010011010000012111122211122211212122121112111211122212212212112221211112122121212122221111111111111111111111", "positions_angstrom": [[6.133, 1.973, 11.49], [0.828, 9.633, 11.818], [6.267, 3.032, 14.364], [4.388, 4.452, 6.273], [3.004, 10.447, 10.551], [7.135, 4.186, 6.206], [2.254, 2.032, 12.057], [8.097, 5.47, 6.581], [6.889, 0.572, 17.321], [2.338, 1.19, 6.017], [6.229, 1.463, 9.975], [5.652, 2.505, 7.65], [5.66, 6.279, 9.241], [7.036, 6.164, 10.14], [8.641, 2.841, 11.714], [0.326, 8.301, 8.642], [8.371, 7.425, 12.161], [5.387, 7.601, 8.25], [7.51, 8.94, 7.184], [3.122, 5.965, 12.55], [4.382, 6.281, 10.229], [2.685, 3.723, 7.985], [7.8, 0.941, 7.774], [1.05, 2.854, 11.314], [9.202, 10.196, 5.628], [6.937, 7.205, 13.06], [0.176, 9.542, 5.96], [1.508, 5.654, 12.674], [9.549, 5.746, 5.88], [3.414, 1.354, 11.124], [8.382, 3.871, 12.936], [5.148, 8.707, 5.988], [6.307, 1.23, 8.422], [0.181, 9.492, 7.574], [2.024, 9.204, 10.907], [5.99, 3.562, 11.879], [9.733, 8.074, 9.879], [3.159, 8.283, 11.667], [8.223, 5.077, 9.723], [5.132, 10.328, 6.245], [7.634, 1.567, 12.019], [1.743, 5.409, 6.045], [5.978, 4.854, 8.487], [1.24, 4.395, 11.681], [0.517, 6.892, 7.852], [3.549, 2.224, 9.764], [6.784, 4.076, 13.259], [0.481, 6.482, 6.278], [0.49, 7.967, 5.492], [2.345, 2.781, 5.56], [3.814, 0.568, 5.7], [5.48, 7.482, 12.297], [1.701, 8.54, 9.464], [10.146, 2.301, 11.912], [2.765, 4.144, 6.415], [6.256, 7.944, 6.92], [8.224, 3.51, 10.266], [6.672, 5.649, 13.54], [8.501, 5.274, 8.156], [4.774, 1.248, 12.036], [6.557, 0.323, 5.582], [7.849, 10.387, 6.513], [4.064, 6.957, 11.666], [0.501, 6.862, 12.126], [1.267, 0.123, 5.388], [1.003, 2.54, 9.725], [5.297, 0.058, 7.87], [2.272, 2.344, 8.73], [1.971, 1.234, 7.601], [5.749, 4.013, 7.096], [7.004, 6.656, 6.301], [9.656, 7.055, 11.176], [9.964, 2.285, 24.177], [0.495, 9.33, 19.27], [2.556, 4.1, 20.916], [8.711, 5.922, 20.525], [4.956, 0.899, 15.736], [3.566, 4.034, 24.604], [2.124, 7.532, 23.082], [4.714, 5.782, 24.17], [1.486, 4.154, 18.954], [2.657, 2.403, 18.882], [2.404, 7.324, 21.005], [9.962, 5.784, 24.186], [5.964, 5.783, 22.585], [6.006, 0.532, 24.551], [8.833, 2.161, 20.508], [7.546, 5.57, 18.966], [8.814, 7.535, 24.612], [0.321, 0.83, 17.211], [8.818, 0.541, 24.612], [7.529, 0.309, 20.98], [8.815, 4.033, 24.607], [4.713, 9.279, 24.176], [9.211, 9.501, 20.535], [0.714, 9.277, 22.6], [1.237, 5.214, 14.206], [4.152, 7.305, 17.94], [4.955, 4.173, 19.947], [0.757, 4.036, 24.55], [4.901, 7.409, 19.98], [2.808, 5.984, 18.946], [8.386, 4.062, 21.145], [3.242, 9.281, 22.788], [7.847, 9.048, 18.983], [5.207, 2.561, 17.581], [1.006, 7.352, 19.596], [8.493, 2.285, 22.788], [0.758, 0.534, 24.55], [7.379, 7.534, 23.079], [7.139, 3.826, 16.722], [3.566, 7.532, 24.603], [9.965, 9.283, 24.188], [3.905, 5.824, 20.736], [8.492, 9.286, 22.801], [3.238, 5.782, 22.787], [4.561, 0.473, 17.79], [0.72, 2.283, 22.595], [0.044, 5.51, 19.56], [0.913, 7.32, 17.542], [0.712, 5.787, 22.599], [3.245, 2.281, 22.794], [6.007, 4.039, 24.551], [3.79, 2.205, 20.54], [3.566, 0.53, 24.607], [1.323, 9.361, 16.598], [2.396, 0.82, 20.898], [0.881, 7.847, 15.049], [9.906, 7.587, 20.786], [7.38, 0.535, 23.084], [7.397, 7.624, 21.014], [8.491, 5.785, 22.798], [6.006, 7.529, 24.546], [6.184, 9.146, 20.104], [7.377, 4.035, 23.079], [1.03, 0.858, 19.312], [4.713, 2.282, 24.183], [10.202, 0.656, 21.053], [5.967, 2.289, 22.6], [0.099, 2.781, 19.505], [0.756, 7.534, 24.56], [5.967, 9.278, 22.594], [2.128, 4.032, 23.078], [2.129, 0.531, 23.08], [9.471, 9.257, 16.431], [3.24, 8.237, 16.427], [8.498, 1.564, 15.726], [0.688, 6.175, 15.923], [2.638, 10.388, 17.95], [5.272, 9.066, 18.155], [1.304, 4.518, 16.977], [3.928, 9.513, 14.2], [7.342, 2.795, 19.248], [0.735, 2.454, 15.258], [4.964, 0.681, 19.801], [6.335, 4.127, 18.462], [1.631, 10.456, 15.012], [9.496, 5.587, 10.557], [7.074, 8.199, 14.279], [9.453, 5.846, 15.851], [9.753, 9.42, 13.676], [8.82, 0.322, 17.196], [5.339, 5.878, 17.466], [6.487, 2.129, 16.084], [7.571, 7.254, 16.75], [9.158, 0.736, 18.99]]}, "structure_after_r2SCAN": {"cell_angstrom": [10.5, 10.5, 30.0], "elements": "Si O O O O O O Si O Si O O Si O Si Si O O O O O O O Si O Si Si Si O Si O O Si O Si O O O Si Si O O O O O O Si Si O O O O O O Si Si O O O O O Si Si O O O O Si O Si O Si Hf O O Hf O O Hf Hf Hf O O Hf O O Hf O O O O O O Hf Hf O O Hf O O O O O O O O Hf O O Hf O O Hf Hf O O Hf O O O O O O Hf O Hf O O O Hf O O O Hf Hf Hf Hf O O O O O Hf Hf O O O Ta O O O Ba O Ba O Ta O O O O Ba Ta O Ta Ba O", "tags": "1110101010101110100110010101011000111110100101100001110011010011010000012111122211122211212122121112111211122212212212112221211112122121212122221111111111111111111111", "positions_angstrom": [[6.151, 2.042, 11.465], [0.918, 9.738, 11.865], [6.046, 3.344, 14.257], [4.388, 4.452, 6.273], [3.053, 10.455, 10.497], [7.135, 4.186, 6.206], [2.299, 2.019, 12.017], [8.097, 5.47, 6.581], [6.371, 1.272, 17.415], [2.338, 1.19, 6.017], [6.28, 1.469, 9.97], [5.652, 2.505, 7.65], [5.654, 6.278, 9.25], [7.044, 6.174, 10.124], [8.654, 2.889, 11.721], [0.326, 8.301, 8.642], [8.418, 7.555, 12.078], [5.387, 7.601, 8.25], [7.51, 8.94, 7.184], [3.159, 6.002, 12.527], [4.371, 6.285, 10.22], [2.685, 3.723, 7.985], [7.8, 0.941, 7.774], [1.075, 2.883, 11.381], [9.202, 10.196, 5.628], [6.968, 7.377, 12.938], [0.176, 9.542, 5.96], [1.534, 5.792, 12.7], [9.549, 5.746, 5.88], [3.454, 1.367, 11.067], [8.368, 3.917, 12.944], [5.148, 8.707, 5.988], [6.307, 1.23, 8.422], [0.181, 9.492, 7.574], [2.048, 9.237, 10.902], [6.049, 3.652, 11.751], [9.712, 8.132, 9.834], [3.161, 8.318, 11.66], [8.25, 5.112, 9.73], [5.132, 10.328, 6.245], [7.634, 1.624, 12.038], [1.743, 5.409, 6.045], [5.978, 4.854, 8.487], [1.21, 4.385, 11.913], [0.517, 6.892, 7.852], [3.586, 2.22, 9.704], [6.752, 4.243, 13.159], [0.481, 6.482, 6.278], [0.49, 7.967, 5.492], [2.345, 2.781, 5.56], [3.814, 0.568, 5.7], [5.537, 7.578, 12.136], [1.69, 8.556, 9.47], [10.145, 2.31, 11.916], [2.765, 4.144, 6.415], [6.256, 7.944, 6.92], [8.284, 3.543, 10.259], [6.74, 5.817, 13.396], [8.501, 5.274, 8.156], [4.797, 1.322, 11.999], [6.557, 0.323, 5.582], [7.849, 10.387, 6.513], [4.093, 7.016, 11.652], [0.595, 6.947, 11.978], [1.267, 0.123, 5.388], [1.047, 2.625, 9.766], [5.297, 0.058, 7.87], [2.272, 2.344, 8.73], [1.971, 1.234, 7.601], [5.749, 4.013, 7.096], [7.004, 6.656, 6.301], [9.694, 7.13, 11.147], [9.48, 3.103, 24.096], [0.034, 10.073, 19.193], [2.122, 4.897, 20.857], [8.289, 6.708, 20.45], [4.488, 1.553, 15.743], [3.082, 4.852, 24.523], [1.64, 8.35, 23.001], [4.23, 6.6, 24.089], [1.078, 4.916, 18.949], [2.223, 3.153, 18.834], [1.959, 8.13, 20.928], [9.478, 6.602, 24.104], [5.48, 6.601, 22.504], [5.522, 1.35, 24.47], [8.422, 2.97, 20.454], [7.14, 6.298, 18.894], [8.33, 8.353, 24.531], [-0.19, 1.415, 17.206], [8.334, 1.359, 24.531], [7.074, 1.065, 20.886], [8.331, 4.851, 24.526], [4.229, 10.098, 24.094], [8.788, 10.264, 20.519], [0.23, 10.096, 22.519], [1.175, 5.684, 14.26], [3.779, 8.061, 17.912], [4.505, 4.961, 19.873], [0.273, 4.854, 24.469], [4.495, 8.19, 19.953], [2.388, 6.783, 18.888], [7.966, 4.869, 21.081], [2.758, 10.099, 22.707], [7.514, 9.875, 18.794], [4.754, 3.285, 17.58], [0.568, 8.112, 19.518], [8.009, 3.103, 22.707], [0.274, 1.352, 24.469], [6.895, 8.352, 22.997], [6.65, 4.529, 16.622], [3.082, 8.35, 24.522], [9.481, 10.102, 24.106], [3.479, 6.635, 20.693], [8.008, 10.104, 22.72], [2.754, 6.601, 22.706], [4.054, 1.223, 17.749], [0.236, 3.101, 22.514], [-0.398, 6.276, 19.494], [0.402, 8.011, 17.441], [0.228, 6.605, 22.517], [2.76, 3.099, 22.712], [5.523, 4.857, 24.469], [3.348, 2.976, 20.501], [3.082, 1.348, 24.525], [0.793, 10.059, 16.624], [1.942, 1.605, 20.847], [0.658, 8.449, 14.91], [9.495, 8.357, 20.733], [6.896, 1.353, 23.003], [7.005, 8.51, 20.894], [8.007, 6.604, 22.716], [5.522, 8.347, 24.465], [5.757, 9.979, 20.0], [6.893, 4.854, 22.997], [0.583, 1.616, 19.259], [4.229, 3.1, 24.102], [9.768, 1.428, 21.002], [5.483, 3.107, 22.519], [-0.326, 3.556, 19.436], [0.272, 8.353, 24.479], [5.483, 10.096, 22.512], [1.644, 4.85, 22.996], [1.645, 1.349, 22.998], [9.044, 9.864, 16.353], [2.776, 8.971, 16.46], [7.994, 2.124, 15.845], [0.434, 6.811, 15.83], [2.136, 11.128, 17.919], [4.826, 9.844, 18.129], [0.954, 5.223, 16.974], [3.14, 10.101, 14.13], [6.911, 3.581, 19.209], [-0.001, 3.172, 15.38], [4.495, 1.432, 19.781], [5.876, 4.868, 18.391], [1.032, 11.117, 14.978], [9.517, 5.649, 10.548], [7.096, 8.43, 14.102], [9.23, 6.377, 15.583], [9.482, 9.895, 13.558], [8.286, 0.817, 17.315], [4.949, 6.631, 17.403], [6.06, 2.746, 16.115], [7.325, 7.711, 16.606], [8.732, 1.562, 18.96]]}, "run_times": ["melt and quench of 2 cells with the learned potential PET-MAD, 64 runs (166 atoms): 1,967 to 9,373 s each on 4 vCPUs (AMD EPYC, Intel Xeon).", "r²SCAN relaxation, 128 runs (166 atoms): 128 to 1,095 s each on 16 vCPUs (AMD EPYC, Intel Xeon).", "HSE06 single point, 4 runs (166 atoms): 546 to 1,048 s each on 16 vCPUs (AMD EPYC, Intel Xeon)."]}